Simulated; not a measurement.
{"formula": "MgFe2O5", "space_group": "Cmcm", "property": "electronic permittivity and Born charges", "method": {"name": "HSE06 perturbation theory, with the ions held, on the structure from r²SCAN+U (U = 2.5 eV on Fe), in its magnetic order and averaged over that order's domains", "program": "dft", "known_error": "In our tests of HSE06 on 15 magnetic insulators, beside four in which it gave no value or didn't finish, the electronic permittivity was typically 6% from the measured one, and no crystal's mean error was much over 10%, except in two compounds of Eu, whose values were 20 and 51% too high."}, "notes": ["The indices and the reflectance, at normal incidence, hold well below the gap and above the vibrations, and the polarisability is by Clausius and Mossotti's relation. A single permittivity is a mean over directions, and the single index and the reflectance follow from the mean electronic permittivity. The principal indices are listed lowest first, and the birefringence is their spread.", "Tensors have x along a and y in the plane of a and b, and a Born tensor is that of the atom at its site's listed position, with a row for each direction of the field. An element's sites are numbered in the structure's order.", "The structure's stability wasn't tested in HSE06.", "The remaining notes are on the crystal's structure and ground state.", "In our tests on oxides, the gap in r²SCAN with a U missed measured ones by 0.5 eV on average, and was about as often too wide as too narrow.", "r²SCAN+U can choose the wrong magnetic order, or give one to a crystal that really has none."], "caution": "Some of these results are doubtful; see the notes after them.", "structure": {"cell": {"a": 3.943, "b": 9.425, "c": 9.483}, "sites": [["Mg", "4c", 0, 0.2088, 0.25], ["Fe", "8f", 0, 0.1389, 0.5582], ["O", "4c", 0, 0.7818, 0.25], ["O", "8f", 0, 0.0446, 0.1146], ["O", "8f", 0, 0.3095, 0.0537]], "relaxed_in": "r²SCAN+U (U = 2.5 eV on Fe)", "starting_structure": "a calculated one from the Alexandria database"}, "values": {"electronic_permittivity": 7.31, "refractive_index": 2.7, "principal_refractive_indices": [2.411, 2.687, 2.984], "birefringence": 0.573, "reflectance_below_the_gap": 0.212, "electronic_polarisability_Å3_per_formula_unit": 14.3, "electronic_permittivity_tensor": [[5.81, 0, 0], [0, 8.91, 0], [0, 0, 7.22]], "born_charges_e": [{"site": "Mg", "mean": 2.08, "tensor": [[1.88, 0, 0], [0, 1.64, 0], [0, 0, 2.71]]}, {"site": "Fe", "mean": 4.49, "tensor": [[3.77, 0, 0], [0, 5.54, -0.2], [0, 0.66, 4.16]]}, {"site": "O1", "mean": -2.88, "tensor": [[-1.66, 0, 0], [0, -1.25, 0], [0, 0, -5.74]]}, {"site": "O2", "mean": -1.67, "tensor": [[-0.74, 0, 0], [0, -3.12, 0.17], [0, -0.12, -1.16]]}, {"site": "O3", "mean": -2.41, "tensor": [[-3.13, 0, 0], [0, -2.61, -1.07], [0, -0.52, -1.49]]}]}, "ground_state": {"method": "r²SCAN+U", "program": "dft", "energy_above_hull_meV_per_atom": 156, "magnetic_order": "antiferromagnetic"}, "notes_on_the_results": {"notes": ["Where the gap without exact exchange is narrow or closed, as it is here, HSE06's electronic permittivity can be far off.", "The remaining notes are on the crystal's structure and ground state.", "In its magnetic order, a distortion shifts atoms by up to 0.01 Å, which is averaged out in the structure that is given."]}, "run_times": {"this_property": ["HSE06 single point (32 atoms, 24 k-points, spin-polarised): 8.5 min on 16 vCPUs (Intel Xeon).", "HSE06 DFPT permittivity and Born charges with their ground state (32 atoms, 24 k-points, further k-points of its own for the field's response, spin-polarised): 14 min on 32 vCPUs (Intel Xeon).", "Together these used 9.6 vCPU-hours."]}}